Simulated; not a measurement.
{"formula": "Li4Ni3Mn3Te2O16", "space_group": "Cm", "property": "orbital make-up of the electronic states", "method": {"name": "r²SCAN+U (U = 2.4 eV on Ni and 1.7 eV on Mn), with Löwdin's projections of the states", "program": "our DFT code", "known_error": "In our tests on eleven compounds of Cr to Ni, VASP's U, which acts on other orbitals than our DFT code's, gave the d states 1 to 9 points more of the valence edge, in one made the lowest empty state another band's, and moved the d states' centre up by up to 0.4 eV and the anion's p down by up to 0.6 in the five where those were compared, while another choice of orbitals often changes a share by 10 to 60% of itself."}, "notes": ["Our DFT code projects the states on free atoms' orbitals, made orthogonal by Löwdin's method, and our own script averages over energy, so counts and shares are approximate.", "A shell's centre is the mean energy of the middle 80% of its filled states, over all its element's atoms, and its marks are the means around their 10% and 90% points. Its count includes its share of the bonds, so a formally empty shell has one too.", "What a shell has below the lowest energy that is counted, as in the 2s bands of N, O and F, is left out, so its count can be short.", "Energies are from the valence-band top, and states are counted down to −12 eV, or −17 for Te 5s. A shell may have gaps between its marks, so its centre is a mean and needn't be a level. Weight in a distant band can pull a mark far out, and the centre too.", "The U lowers the filled states of the shell that it acts on and raises the empty ones, so these figures depend on its size.", "The shares of the highest filled and the lowest empty state are means over any states that are degenerate with them. Those within 0.3 eV can differ, since a flatter band nearby can outweigh that state.", "The rest of the states lies in shells that aren't named, such as most elements' outer s, or in no orbital, as between the atoms. Most metals' empty p shells aren't projected on, so their neighbours' counts and shares take in part of that weight.", "These states are calculated without spin–orbit coupling, which would split Te 5p.", "The remaining notes are on the crystal's structure and ground state.", "In our tests on oxides, the gap in r²SCAN with a U missed measured ones by 0.5 eV on average, and was about as often too wide as too narrow.", "r²SCAN+U can choose the wrong magnetic order, or give one to a crystal that really has none."], "caution": "The crystal's structure or ground state is in some doubt; see the notes after the results.", "values": {"filled_shells": {"Ni 3d": {"electrons_per_atom": 8.2, "centre_eV": -3.1, "lower_mark_eV": -5.7, "upper_mark_eV": -1.3}, "Mn 3d": {"electrons_per_atom": 4.9, "centre_eV": -4.32, "lower_mark_eV": -6.6, "upper_mark_eV": -1.7}, "Te 5s": {"electrons_per_atom": 0.7, "centre_eV": -10.92, "lower_mark_eV": -11.1, "upper_mark_eV": -8.7}, "Te 5p": {"electrons_per_atom": 1.3, "centre_eV": -6.8, "lower_mark_eV": -7.5, "upper_mark_eV": -4.1}, "O 2p": {"electrons_per_atom": 5.1, "centre_eV": -3.89, "lower_mark_eV": -6.7, "upper_mark_eV": -1.6}}, "shares_within_0.3_eV_of_the_valence_band_top_percent": {"O 2p": 64, "Ni 3d": 23, "Mn 3d": 10, "the rest": 2}, "shares_within_0.3_eV_of_the_conduction_band_bottom_percent": {"Mn 3d": 49, "O 2p": 39, "Te 5s": 2, "Te 5p": 2, "Ni 3d": 1, "the rest": 7}, "shares_of_the_highest_filled_state_percent": {"O 2p": 70, "Ni 3d": 27, "the rest": 2}, "shares_of_the_lowest_empty_state_percent": {"Mn 3d": 49, "O 2p": 37, "Te 5s": 2, "Te 5p": 2, "Ni 3d": 2, "the rest": 8}, "other_spins_edge_below_the_valence_band_top_eV": 0.22, "other_spins_edge_above_the_conduction_band_bottom_eV": 1.08, "top_and_bottom_have_opposite_spins": true}, "structure": {"cell": {"a": 10.179, "b": 5.863, "c": 9.588, "beta": 91.29}, "sites": [["Li", "2a", 0, 0, 0], ["Li", "2a", 0.0022, 0, 0.5057], ["Li", "2a", 0.3304, 0, 0.4336], ["Li", "2a", 0.6621, 0, 0.9251], ["Ni", "2a", 0.8283, 0, 0.2316], ["Ni", "4b", 0.4192, 0.2453, 0.7288], ["Mn", "2a", 0.1749, 0, 0.7313], ["Mn", "4b", 0.0834, 0.2538, 0.2296], ["Te", "2a", 0.3365, 0, 0.999], ["Te", "2a", 0.6725, 0, 0.5039], ["O", "2a", 0.0091, 0, 0.3157], ["O", "2a", 0.0145, 0, 0.8164], ["O", "2a", 0.1773, 0, 0.104], ["O", "2a", 0.3246, 0, 0.6307], ["O", "2a", 0.481, 0, 0.8737], ["O", "2a", 0.5161, 0, 0.3842], ["O", "2a", 0.6537, 0, 0.1331], ["O", "2a", 0.8366, 0, 0.6023], ["O", "4b", 0.0958, 0.2505, 0.6136], ["O", "4b", 0.2378, 0.2761, 0.3686], ["O", "4b", 0.2538, 0.2168, 0.8635], ["O", "4b", 0.4149, 0.2473, 0.1058]], "relaxed_in": "r²SCAN+U (U = 2.4 eV on Ni and 1.7 eV on Mn)", "starting_structure": "a calculated one from the Materials Project"}, "ground_state": {"method": "r²SCAN+U", "program": "our DFT code", "energy_above_hull_meV_per_atom": 11, "magnetic_order": "ferrimagnetic", "kind_of_order_is_decided_in_this_method": false}, "notes_on_the_results": {"notes": ["The remaining notes are on the crystal's structure and ground state.", "The magnetic order is undecided, since the lowest states are too close to rank with confidence.", "The gap depends on the order: in r²SCAN+U and on the same k-points, another state, with opposed spins and no net moment, has a gap that is 0.08 eV wider.", "The electrons with a U may settle in several states, and this is the lowest that a search found in this cell."]}, "run_times": {"this_property": ["Our DFT code, r²SCAN+U single point with density of states (28 atoms, 108 k-points, 726-point k-mesh for the density of states, spin-polarised): 3.4 min on 16 vCPUs (AMD EPYC)."]}}